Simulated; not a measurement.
{"formula": "Fe2VSi", "space_group": "Fm-3m", "property": "optical response and colour of a metal", "method": {"name": "r²SCAN", "program": "dft", "known_error": "In our tests on 21 metals, its reflectance near 633 nm missed the measured one by 4 percentage points in the median, but by 19 to 28 in copper, TiN and AuAl₂, and in an earlier test by 38 in VN."}, "notes": ["The spectrum is that of independent particles, without local fields or spin–orbit coupling. The free electrons' damping isn't calculated, but taken as 0.1 eV. The transitions between bands are smeared by 0.1 eV, and their lifetimes, which would smooth peaks and dips, are left out.", "A reflectance is a flat surface's at normal incidence, and the colour is that of its mirror reflection in daylight. They and ε are means over polarisations. The film is free-standing and has that mean ε, and the sunlight is AM1.5G. The sphere is far smaller than the wavelength, and a value for a range is a mean over photon energy.", "These are the figures of the magnetic order that is given, and can change much with that order. The plasma energy and colour can be far off if the moments are false. Its magnetic order, with its orbitals, has less symmetry than the structure, and so adds to any difference between polarisations. Domains, or warmth, would average that part out.", "The lowest plasmon is taken as the first energy at which ε₁ rises through zero with an ε₂ under 2, or under 5 if that zero is sharp. The strongest peak of energy loss can lie far higher. Over 8 eV ε₁ often grazes zero, so the plasmon can be many eV wide, and another zero could have counted. Its energy hasn't been tested against measurement.", "The remaining notes are on the crystal's structure and ground state.", "r²SCAN can give a metal moments that are too large, or that the real one lacks, and can choose the wrong order."], "caution": "The crystal's structure or ground state is in some doubt; see the notes after the results.", "structure": {"cell": {"a": 5.629}, "sites": [["Fe", "8c", 0.25, 0.25, 0.25], ["V", "4a", 0, 0, 0], ["Si", "4b", 0.5, 0.5, 0.5]], "relaxed_in": "r²SCAN", "starting_structure": "a calculated one from the Materials Project"}, "values": {"unscreened_plasma_energy_of_free_electrons_eV": 3.83, "polarisation_of_plasmon_and_onset": "in the direction in which the crystal conducts best", "lowest_plasmon_eV": 21.76, "interband_onset_eV": null, "reflectance_percent": {"450 nm": 61, "550 nm": 57, "633 nm": 55, "650 nm": 55}, "permittivity_at_633_nm": {"ε1": 17, "ε2": 28}, "interband_ε2": {"0.5 eV": 15, "0.75 eV": 19, "1 eV": 22, "1.25 eV": 23, "1.5 eV": 25, "2 eV": 28, "3 eV": 28, "5 eV": 9.0}, "colour_CIELAB": {"L*": 80, "a*": 0, "b*": -4, "C*": 4}, "sunlight_absorbed_by_an_opaque_piece_percent": 44, "daylight_through_a_10_nm_film_percent": 13, "width_of_hyperbolic_range_eV": null, "absorption_of_a_small_sphere_in_water_um2_per_um3": {"400 to 700 nm": 7.4, "700 to 1350 nm": 3.2}, "mean_interband_ε2_from_800_to_2500_nm": 21}, "ground_state": {"method": "r²SCAN", "program": "dft", "energy_above_hull_meV_per_atom": 0, "magnetic_order": "antiferromagnetic"}, "notes_on_the_results": {"notes": ["The free electrons' plasma energy is 3.83 eV (4.4 along a, 4.4 along b and 2.2 along c). The plasmon is given for light polarised in the direction in which the crystal conducts best. That polarisation's ε₁ first rises through zero at 0.70 eV, but with an ε₂ of 25 that is too damped to count as a plasmon. The lowest zero that is sharp, or has little loss, is the plasmon at 21.76 eV.", "Up to 8 eV, the mean ε₂ of the transitions between bands has a local peak of 34 at 2.6 eV. For light polarised in the direction in which the crystal conducts best, the ε₂ of the transitions between bands is already over 1 at 0.3 eV, the lowest energy that is looked at, so no onset is given. A clear window, in which it stays under 1 just above the plasmon, is looked for only where the plasmon lies under 5 eV.", "The absorption of a small sphere of it in water has no strong, clear peak between 0.5 and 5 eV, but rises to 60 μm² per μm³ by 5 eV. The sphere's plasmon needs ε₁ near −3.5 and a small ε₂.", "From 0.40 eV to 0.70 eV, ε₁ is negative for one polarisation and positive for another, and that is the widest of several such stretches. But to count as hyperbolic it has to be larger in size than ε₂ in both, and no such range is 0.05 eV wide. Within that stretch it comes nearest at 0.52 eV, where ε is −34 + 29i along a and 18 + 15i along c.", "The order of its spins splits polarisations that the structure makes alike, so its contrast between polarisations and any hyperbolic range may owe something to that order, and aren't given as values.", "The remaining notes are on the crystal's structure and ground state.", "In its magnetic order, a distortion strains the crystal by up to 2.4%, which is averaged out in the structure that is given."]}, "run_times": {"this_property": ["r²SCAN single point with independent-particle optics (8 atoms, 972 k-points, 60 empty bands, spin-polarised): 21 min on 4 vCPUs (AMD EPYC)."]}}